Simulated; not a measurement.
{"formula": "Tl3Sb2AsTe6", "space_group": "C2/m", "property": "spin–orbit splittings at the band edges", "method": {"name": "r²SCAN with spin–orbit coupling", "program": "dft", "known_error": "In our tests on 11 semiconductors with no atom heavier than tellurium, r²SCAN's split-off energies were typically 5% under the measured ones (in Carrier and Wei, arXiv:cond-mat/0403409), while its gaps are usually too narrow, and its spin splittings have had only one test against measurement (Sakano et al., arXiv:1205.3005)."}, "notes": ["The bands, and so the gap, were made self-consistent with spin–orbit coupling, with no atom moved.", "The crystal has an inversion, which with time reversal keeps every level twofold, so no band's spins are split.", "The remaining notes are on the crystal's structure and ground state.", "The ground state's two gaps alone don't show whether spin–orbit coupling has inverted the bands.", "Without spin–orbit coupling, a narrow gap in r²SCAN+rVV10 of a compound of Sb, Te, Hg or Tl can be too wide as well as too narrow.", "With spin–orbit coupling a gap in r²SCAN+rVV10 is usually too narrow, unless the bands are inverted, so it needn't be nearer the real one than the gap without."], "caution": "Some of these results are doubtful; see the notes after them.", "values": {"r²SCAN_gap_without_the_coupling_eV": 0.3, "r²SCAN_gap_with_the_coupling_eV": 0.07, "valence_top_at": "Γ", "conduction_bottom_at": "Γ", "valence_spin_splitting_meV": 0, "valence_spin_splitting_coefficient_α_eV_Å": 0, "conduction_spin_splitting_meV": 0, "conduction_spin_splitting_coefficient_α_eV_Å": 0}, "structure": {"cell": {"a": 7.578, "b": 13.108, "c": 8.186, "beta": 107.91}, "sites": [["Tl", "2a", 0, 0, 0], ["Tl", "4g", 0, 0.3256, 0], ["Sb", "4h", 0, 0.1661, 0.5], ["As", "2d", 0, 0.5, 0.5], ["Te", "4i", 0.2547, 0, 0.7189], ["Te", "8j", 0.2299, 0.3407, 0.7128]], "relaxed_in": "r²SCAN+rVV10", "starting_structure": "a calculated one from the Alexandria database"}, "ground_state": {"method": "r²SCAN+rVV10", "program": "dft", "energy_above_hull_meV_per_atom": 9, "magnetic_order": "none"}, "notes_on_the_results": {"notes": ["In so narrow a gap the coupling may have inverted the bands, which this calculation doesn't check.", "Without the coupling, the conduction edge at Γ has three levels within 681 meV. With it, the second pair of levels there lies 631 meV higher than the first, and the third 815 meV higher. The closest fit to one threefold level has a split-off energy of 380 meV. That doesn't count as a value, since levels so far apart may be unrelated, and fit by chance.", "Without the coupling, the valence edge isn't a threefold level that lies clear of the other bands, so it gets no split-off energy."]}, "run_times": {"this_property": ["r²SCAN single point, 2 runs (12 atoms): 9 s (3×3×3 k-mesh) and 24 s (96 k-points) on 4 vCPUs (Intel Xeon).", "r²SCAN single point with band energies, 2 runs (12 atoms, 63 k-points): 9 s (bands at 94 k-points) and 11 s (bands at 45 k-points) on 16 vCPUs.", "r²SCAN single point with band energies (12 atoms, 63 k-points, bands at 5 k-points): 21 s on 4 vCPUs (Intel Xeon).", "r²SCAN+SOC single point with band energies (12 atoms, 36 k-points, with a search for the band edges over many further k-points): 20 s on 16 vCPUs (Intel Xeon).", "Together these used 14 vCPU-minutes."]}}